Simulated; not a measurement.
{"formula": "SrAu2Ge2", "space_group": "I4/mmm", "property": "surface energy and work function", "of": {"face": "(1 0 3)", "termination": "Au, with Ge at 0.31 Å beneath it as cut"}, "method": {"name": "r²SCAN on a slab", "program": "dft", "known_error": "In our r²SCAN tests, work functions were 0.2 eV too low on average and up to 0.7 (37 faces of 16 crystals), and five elements' mean surface energies within 21% of measurement; compounds' are untested."}, "notes": ["The surface stress is rough: in our test on one face of a metal, it went from 0.8 to 1.9 N/m with the mesh and the thickness.", "The slab is bare and stoichiometric. A learned potential (PET-OMat) chose its cut and starting positions, from which r²SCAN relaxed it. A reconstruction may have been missed, and no other thickness was tried.", "The values leave out spin–orbit coupling."], "caution": "Some of these results are doubtful; see the notes after them.", "structure": {"cell": {"a": 4.549, "c": 10.365}, "sites": [["Sr", "2a", 0, 0, 0], ["Au", "4d", 0, 0.5, 0.25], ["Ge", "4e", 0, 0, 0.3789]], "relaxed_in": "r²SCAN", "starting_structure": "a measured one from the Crystallography Open Database", "slab": {"atoms": 30, "thickness_A": 16.5, "surface_cell": {"a": 4.55, "b": 8.87, "gamma": 104.9}}}, "values": {"surface_energy_J_per_m2": 0.61, "work_function_eV": 4.0, "tensile_surface_stress_averaged_over_directions_N_per_m": 1.0, "outer_atoms_move_out_from_slab_middle_A": {"Au": -0.38}}, "ground_state": {"method": "r²SCAN", "program": "dft", "energy_above_hull_meV_per_atom": 0, "magnetic_order": "none"}, "notes_on_the_results": {"notes": ["Relaxing moves Au atoms by up to 1.1 Å, so the values are of a face that has rearranged, and may no longer end as it was cut.", "The cut breaks 15.4 Sr–Au (3.45 Å), 10.3 Sr–Ge (3.45 Å), 5.1 Au–Au (3.22 Å), 5.1 Au–Ge (2.64 Å) and 2.6 Ge–Ge (2.51 Å) bonds per nm², for the two new faces together."]}, "run_times": {"this_property": ["The learned potential PET-OMat, first guess at the structure, which DFT may not use (5 atoms): 10 s on 4 vCPUs (AMD EPYC).", "The learned potential PET-OMat, screening and relaxations of candidate slabs, 3 runs (at most 112 atoms): from 36 s (1 face) to 3.9 min (13 faces) on 16 vCPUs, summing to 5.2 min.", "r²SCAN relaxation in a fixed cell, 6 runs (cell with vacuum): from 24 s (15 atoms, 64 k-points, 5 steps) to 2.0 min (30 atoms, 64 k-points, 8 steps) on 16 vCPUs (AMD EPYC), summing to 7.5 min.", "r²SCAN single point, 7 runs: from 26 s (10 atoms, 960 k-points) to 93 s (30 atoms, 84 k-points, cell with vacuum) on 16 vCPUs, summing to 6.6 min.", "r²SCAN single point, 4 runs: from 43 s (5 atoms, 1,872 k-points) to 84 s (5 atoms, 2,016 k-points) on 4 vCPUs (AMD EPYC), summing to 4.0 min.", "Together these used 5.4 vCPU-hours.", "These runs were for 6 cuts of its faces together."]}}